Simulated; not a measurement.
{"formula": "SrAl2O4", "space_group": "P6_3", "property": "thermal expansion", "method": {"name": "the quasi-harmonic approximation to first order (Grüneisen's relation), by finite displacements in r²SCAN", "program": "The DFT code for the forces and stresses, with our own scripts for the phonons and their sums", "known_error": "In our test of r²SCAN on 31 insulators without moments, mostly simple and all bonded in three dimensions, the mean coefficient near 300 K was typically 9% from the measured one, and nine in ten were within 20%, while the seven whose axes were compared, all uniaxial, were typically 1 × 10⁻⁶/K off along an axis and 4 at worst, which a crystal that expands more may exceed."}, "notes": ["The phonons are frozen waves at 2 special wavevectors, in supercells of up to 84 atoms, with the crystal pulled and pushed by up to 0.8%.", "The modes and the stiffness are kept as at 0 K, so above 300 K a real crystal's coefficient usually rises further than these do.", "The full quasi-harmonic approximation, which lets the crystal soften as it swells and here, as a simplification, takes each frequency as a straight line in the strain, tends to overshoot in insulators.", "In our test, a finer set of wavevectors typically moved the Grüneisen parameter of a group of modes by under 0.1, but by up to 0.4, and its mean frequency by up to 6%.", "The listed modes are at the volume of 0 K, and their Grüneisen parameters are for pressure from all sides. A single mode's is less sure than a group's, above all at a low frequency.", "Left out are defects, melting and other changes of phase, and any anharmonicity beyond the modes' shift with strain.", "A mean coefficient is over the directions, and at one temperature unless a range is named. The bulk moduli are Reuss's bound. Those at 0 and 300 K are the static lattice's at those temperatures' volumes, so they have only the softening that comes from swelling. The modes are grouped by frequency, and their Grüneisen parameters are weighted by heat capacity. Those, the thermal pressures and any compliances are at the volume of 0 K with zero-point motion, and the mean coefficient is the thermal pressure over three times the modulus there.", "The remaining notes are on the crystal's structure and ground state.", "A real form can lie above another if it is made at high pressure or temperature. DFT can also misrank two forms, as r²SCAN puts rutile above anatase, and hcp Co above bcc.", "The gap in r²SCAN is typically 20 to 30% too narrow, by our tests."], "caution": "The crystal's structure or ground state is in some doubt; see the notes after the results.", "structure": {"cell": {"a": 8.905, "c": 8.401}, "sites": [["Sr", "2a", 0, 0, 0], ["Sr", "2b", "1/3", "2/3", 0.0163], ["Sr", "2b", "1/3", "2/3", 0.478], ["Al", "6c", 0.016, 0.3391, 0.3122], ["Al", "6c", 0.0201, 0.3364, 0.7045], ["O", "6c", 0.0935, 0.5514, 0.2397], ["O", "6c", 0.0948, 0.3677, 0.5079], ["O", "6c", 0.1113, 0.231, 0.2202], ["O", "6c", 0.2081, 0.418, 0.8214]], "relaxed_in": "r²SCAN", "starting_structure": "a calculated one from the Materials Project"}, "values": {"mean_linear_expansion_at_300_K_1e-6_per_K": 5.5, "expansion_by_axis_at_300_K_1e-6_per_K": {"a": 4.4, "b": 4.4, "c": 7.7}, "thermal_pressure_by_axis_at_300_K_MPa_per_K": {"a": 1.4, "b": 1.4, "c": 1.4}, "compliances_at_0_K_per_TPa": {"S11 + S12": 4.82, "S13": -1.62, "S33": 8.65}, "mean_linear_expansion_by_temperature_1e-6_per_K": {"100 K": 2.4, "200 K": 4.3, "300 K": 5.5, "400 K": 6.2, "500 K": 6.7, "700 K": 7.1, "1000 K": 7.4, "1300 K": 7.6}, "mean_linear_expansion_from_300_to_1000_K_1e-6_per_K": 6.9, "fully_quasi_harmonic_expansion_at_300_K_1e-6_per_K": 5.6, "mean_gruneisen_parameter_at_300_K": 0.66, "mean_frequency_by_third_of_the_modes_cm-1": {"lowest": 138, "middle": 374, "highest": 757}, "gruneisen_parameter_by_third_of_the_modes": {"lowest": 0.8, "middle": 0.5, "highest": 0.7}, "part_of_mean_expansion_by_third_of_the_modes_1e-6_per_K": {"lowest": 2.9, "middle": 1.5, "highest": 1.0}, "thermal_pressure_at_300_K_MPa_per_K": 1.4, "zero_point_swelling_percent_of_volume": 0.69, "volume_at_300_K_Å3_per_atom": 13.87, "density_at_300_K_g_per_cm3": 3.52, "static_bulk_modulus_GPa": 87, "bulk_modulus_at_0_K_GPa": 85, "bulk_modulus_at_300_K_GPa": 84, "heat_capacity_at_constant_pressure_at_300_K_J_per_K_mol_atoms": 17.5, "specific_heat_at_300_K_J_per_g_K": 0.597, "calculated_wavevectors": [{"at": "M", "percent_of_zone": 50.0, "modes_as_cm-1_and_gruneisen_parameter": [[51, -1.2], [56, 1.2], [67, -0.1], [68, 0.5], [69, -0.2], [73, 0.3], [80, -0.8], [83, 1.1], [87, 0.7], [88, 2.4], [90, 0.9], [91, 0.9], [96, 0.7], [100, 1.5], [108, 1.1], [111, 0.9], [112, 0.7], [114, 0.7], [114, 1.6], [121, 0.9], [129, 0.1], [132, 0.8], [132, 0.9], [133, 0.7], [140, 0.4], [147, 1.4], [147, 1.3], [155, 1.4], [165, 0.6], [165, 0.4], [184, 1.0], [190, 0.78], [193, 1.17], [195, 0.56], [210, 0.96], [211, 1.09], [221, 0.73], [223, 0.98], [228, 0.45], [237, 0.82], [238, 0.95], [241, 0.38], [248, 0.47], [248, 0.48], [258, 0.32], [262, 0.19], [270, 0.32], [271, 0.3], [276, 0.51], [283, 0.48], [283, 0.54], [289, 0.78], [303, 0.59], [319, 0.18], [325, 0.05], [330, 0.76], [341, 0.69], [347, 0.2], [348, 0.1], [357, 0.48], [359, 0.29], [363, 0.44], [373, 0.46], [376, 0.5], [392, 0.39], [395, 0.39], [396, 0.45], [400, 0.53], [407, 0.55], [414, 0.76], [416, 0.68], [421, 0.38], [425, 0.61], [428, 0.46], [431, 0.44], [437, 0.54], [440, 0.68], [453, 0.72], [478, 0.93], [482, 1.04], [495, 0.94], [519, 0.85], [521, 0.88], [528, 0.86], [549, 0.74], [554, 0.82], [569, 0.82], [606, 0.75], [609, 0.75], [613, 0.76], [619, 0.74], [625, 0.73], [639, 0.83], [651, 0.74], [653, 0.77], [658, 0.71], [674, 0.73], [689, 0.79], [695, 0.85], [709, 0.84], [716, 0.81], [722, 0.75], [796, 0.64], [796, 0.59], [804, 0.66], [805, 0.6], [807, 0.69], [808, 0.69], [808, 0.71], [815, 0.63], [816, 0.61], [817, 0.61], [818, 0.72], [821, 0.69], [843, 0.47], [844, 0.47], [863, 0.53], [868, 0.55], [870, 0.54], [872, 0.56], [880, 0.5], [892, 0.61], [897, 0.52], [901, 0.55], [906, 0.52], [907, 0.52]]}, {"at": "L", "percent_of_zone": 50.0, "modes_as_cm-1_and_gruneisen_parameter": [[62, 0.8], [62, 0.8], [65, -0.2], [65, -0.2], [76, -0.7], [76, -0.7], [82, 1.5], [82, 1.5], [90, 1.1], [90, 1.1], [94, 0.6], [94, 0.6], [99, 1.7], [99, 1.7], [108, 1.0], [108, 1.0], [118, 0.9], [118, 0.9], [123, 1.3], [123, 1.3], [130, 0.4], [130, 0.4], [138, 1.0], [138, 1.0], [143, 0.4], [143, 0.4], [149, 0.3], [149, 0.3], [158, 0.5], [158, 0.5], [178, 1.21], [178, 1.21], [189, 0.97], [189, 0.97], [205, 1.32], [205, 1.32], [211, 0.92], [211, 0.92], [223, 1.12], [223, 1.12], [246, 0.47], [246, 0.47], [250, 0.22], [250, 0.22], [253, 0.57], [253, 0.57], [271, 0.4], [271, 0.4], [287, 0.67], [287, 0.67], [305, 0.14], [305, 0.14], [317, 0.38], [317, 0.38], [332, 0.33], [332, 0.33], [342, 0.24], [342, 0.24], [358, 0.38], [358, 0.38], [363, 0.69], [363, 0.69], [371, 0.42], [371, 0.42], [380, 0.58], [380, 0.58], [391, 0.4], [391, 0.4], [405, 0.68], [405, 0.68], [418, 0.51], [418, 0.51], [429, 0.71], [429, 0.71], [439, 0.49], [439, 0.49], [450, 0.76], [450, 0.76], [497, 0.87], [497, 0.87], [505, 0.78], [505, 0.78], [513, 0.79], [513, 0.79], [573, 0.8], [573, 0.8], [581, 0.77], [581, 0.77], [592, 0.77], [592, 0.77], [634, 0.73], [634, 0.73], [645, 0.72], [645, 0.72], [652, 0.77], [652, 0.77], [683, 0.78], [683, 0.78], [698, 0.83], [698, 0.83], [711, 0.82], [711, 0.82], [802, 0.69], [802, 0.69], [804, 0.65], [804, 0.65], [808, 0.64], [808, 0.64], [810, 0.6], [810, 0.6], [816, 0.62], [816, 0.62], [820, 0.71], [820, 0.71], [844, 0.51], [844, 0.51], [851, 0.53], [851, 0.53], [863, 0.54], [863, 0.54], [895, 0.52], [895, 0.52], [906, 0.54], [906, 0.54], [912, 0.53], [912, 0.53]]}]}, "measured": ["Measured on SrAl2O4 (SOL-A): heat capacity 28.449 cal/(mol K) (298 K).", "Measured on SrAl2O4 (P21): heat capacity 119.03 J/(mol K) (298 K).", "Measured: volume 13.96 Å³/atom (diffraction)."], "ground_state": {"method": "r²SCAN", "program": "dft", "energy_above_hull_meV_per_atom": 7, "magnetic_order": "none"}, "notes_on_the_results": {"notes": ["The wavevectors were chosen by the learned potentials PET-OMAD and PET-MAD, which give 5.6 and 5.6 × 10⁻⁶/K for the mean coefficient at 300 K, on structures that the potentials relaxed and DFT didn't. To judge by them, this set may miss the mean coefficient by 0.2 × 10⁻⁶/K, and an axis by 0.6.", "Modes with a negative Grüneisen parameter cancel 3% of what the rest adds to the mean coefficient.", "In DFT the crystal has no imaginary mode at the wavevectors that were calculated for these numbers, near the volume that zero-point motion gives it. It is stable throughout the zone in the learned potentials PET-OMAD, PET-MAD and PET-OMat, on structures that the potentials relaxed and DFT didn't.", "A separate calculation of its harmonic spectrum, by frozen waves, found no imaginary mode at its own wavevectors.", "The remaining notes are on the crystal's structure and ground state.", "The crystal lies 7 meV per atom above another structure of this formula, a measured one (COD 2002284) in space group P2_1."]}, "run_times": {"this_property": ["The learned potential PET-OMAD, relaxation, and quasi-harmonic phonons in supercells (42-atom unit cell): 4.8 min on 16 vCPUs (AMD EPYC).", "The learned potential PET-MAD, relaxation, and quasi-harmonic phonons in supercells (42-atom unit cell): 5.5 min on 16 vCPUs (AMD EPYC).", "The learned potential PET-OMat, relaxation, and quasi-harmonic phonons in supercells (42-atom unit cell): 5.2 min on 16 vCPUs (AMD EPYC).", "r²SCAN single point, 554 runs: from 10 s (42 atoms, 4×4×4 k-mesh) to 39 s (84 atoms, 12 k-points) on 16 vCPUs (AMD EPYC), summing to 3.4 h.", "Together these used 58 vCPU-hours."]}}